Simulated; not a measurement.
{"formula": "C6H21BN3P", "space_group": "Cc", "property": "relaxed structure and formation energy", "method": {"name": "r²SCAN+rVV10", "program": "dft", "known_error": "On molecular and organic crystals with hydrogen in our tests, none with a Hubbard U, it put 14 formation energies 0.1 eV per atom below their measured enthalpies, and made volumes 5% too small, on average. Its competing phases and elements may have used any of our builds. Put on one zero, their energies agreed within 0.13 meV per atom in nine of ten, but about one magnetic run in fifty ended in another state."}, "notes": ["The hull is built from a list of measured and predicted phases of these elements, in the same method. Most of those were relaxed by a learned potential and then loosely by DFT, which in a few left the potential's cell as it was.", "The formation energy leaves out zero-point energy, which matters with so much hydrogen.", "The cohesive energy is relative to free atoms, and not to free molecules.", "An organic compound can lie far above the hull and still keep, since its bonds change only over high barriers.", "The groups are judged by their atoms' distances, and leave out bonds to metals.", "A label such as C1 counts that element's sites, in the structure's order.", "Our list of phases has no other structure of this formula, so none was compared.", "In a crystal of molecules, the gap in r²SCAN+rVV10 was typically 35 to 45% narrower than by G₀W₀ in our tests."], "values": {"formation_energy_eV_per_atom": -0.166, "energy_above_hull_meV_per_atom": 189, "cohesive_energy_eV_per_atom": 3.9, "band_gap_eV": 5.1, "gap_is_direct": false, "least_direct_gap_eV": 5.15, "density_g_per_cm3": 1.14, "volume_Å3_per_atom": 8.08, "magnetic_order": "none", "covalent_groups_of_non_metals_per_formula_unit": {"C6H21BN3P": 1}, "dimensions_of_bonding": 0, "is_polar": true, "nearest_neighbours_Å": {"C–H": 1.09, "H–B": 1.21, "C–N": 1.45, "P–N": 1.65}, "neighbours": {"C1, C2, C3, C4, C5 and C6": "3 H at 1.09 to 1.10 Å and 1 N at 1.45 to 1.46 Å", "H1, H2, H3, H4, H5, H6, H7, H8, H9, H10, H11, H12, H13, H14, H15, H17, H18 and H21": "1 C at 1.09 to 1.10 Å", "H16, H19 and H20": "1 B at 1.21 to 1.22 Å", "B": "3 H (1 at 1.21 and 2 at 1.22 Å) and 1 P at 1.90 Å", "P": "3 N (1 at 1.65, 1 at 1.67 and 1 at 1.69 Å) and 1 B at 1.90 Å", "N1, N2 and N3": "2 C at 1.45 to 1.46 Å (111 to 114° apart) and 1 P at 1.65 to 1.69 Å"}, "lowest_mixture_of_other_formulas": [{"formula": "CH4", "space_group": "I-43m", "share_of_atoms": 0.781, "formation_energy_eV_per_atom": -0.258, "structure_is_from": "the Materials Project"}, {"formula": "PN2H", "space_group": "P2_12_12_1", "share_of_atoms": 0.125, "formation_energy_eV_per_atom": -0.521, "structure_is_from": "the Materials Project"}, {"formula": "BN", "space_group": "P6_3/mmc", "share_of_atoms": 0.062, "formation_energy_eV_per_atom": -1.409, "structure_is_from": "the Materials Project"}, {"formula": "C", "share_of_atoms": 0.031}], "energy_above_that_mixture_meV_per_atom": 189}, "measured": ["Measured at 158 K: a = 12.996 Å, b = 11.174 Å, c = 7.679 Å and β = 96.29° (Mitzel and Lustig, Journal of the Chemical Society Dalton Transactions, 1999; COD 7027499). The relaxed volume is 6.7% smaller. In the measured cell, the relaxed fractional coordinates put every atom but H within 0.13 Å of its measured place, and every H within 0.35 Å. A measured place of H is often rough, above all where it was found with X-rays, which hardly see H and put it too near the atom that it is bonded to.", "Measured: volume 8.66 Å³/atom (158 K, diffraction)."], "structure": {"cell": {"a": 12.834, "b": 10.785, "c": 7.547, "beta": 98.08}, "sites": [["C", "4a", 0, 0.038, 0], ["C", "4a", 0.0618, 0.276, 0.7391], ["C", "4a", 0.0674, 0.4247, 0.9833], ["C", "4a", 0.2232, 0.1138, 0.3701], ["C", "4a", 0.3025, 0.2034, 0.124], ["C", "4a", 0.3126, 0.4544, 0.4127], ["H", "4a", -0.0002, 0.0529, 0.4358], ["H", "4a", 0.0348, 0.1836, 0.6966], ["H", "4a", 0.035, 0.504, 0.9027], ["H", "4a", 0.0324, 0.3417, 0.633], ["H", "4a", 0.0485, 0.4357, 0.1186], ["H", "4a", 0.0744, 0.0842, 0.9904], ["H", "4a", 0.1528, 0.4248, 0.989], ["H", "4a", 0.1479, 0.277, 0.7559], ["H", "4a", 0.1486, 0.1623, 0.3281], ["H", "4a", 0.2185, 0.0216, 0.308], ["H", "4a", 0.2228, 0.2342, 0.0712], ["H", "4a", 0.2337, 0.1025, 0.5148], ["H", "4a", 0.2478, 0.4032, 0.3371], ["H", "4a", 0.2954, 0.4671, 0.55], ["H", "4a", 0.3189, 0.1179, 0.0545], ["H", "4a", 0.3168, 0.2572, 0.7283], ["H", "4a", 0.3175, 0.454, 0.8525], ["H", "4a", 0.3577, 0.2742, 0.0936], ["H", "4a", 0.3842, 0.0894, 0.7222], ["H", "4a", 0.474, 0.2404, 0.7883], ["H", "4a", 0.4931, 0.4766, 0.6419], ["B", "4a", 0.3945, 0.1999, 0.7008], ["P", "4a", 0.4097, 0.2369, 0.4592], ["N", "4a", 0.0269, 0.3065, 0.9098], ["N", "4a", 0.31, 0.184, 0.3163], ["N", "4a", 0.4121, 0.3896, 0.4089]], "relaxed_in": "r²SCAN+rVV10", "before_relaxation": {"source": "a measured one from the Crystallography Open Database", "space_group": "Cc", "cell": {"a": 12.996, "b": 11.174, "c": 7.679, "beta": 96.29}, "sites": [["C", "4a", 0, 0.0434, 0], ["C", "4a", 0.0628, 0.2718, 0.7429], ["C", "4a", 0.0665, 0.4175, 0.9789], ["C", "4a", 0.2324, 0.114, 0.3904], ["C", "4a", 0.3061, 0.2043, 0.1427], ["C", "4a", 0.3155, 0.4492, 0.4175], ["H", "4a", 0.0006, 0.0299, 0.445], ["H", "4a", 0.0346, 0.1914, 0.7011], ["H", "4a", 0.0402, 0.4789, 0.894], ["H", "4a", 0.041, 0.3288, 0.6562], ["H", "4a", 0.0412, 0.4388, 0.0934], ["H", "4a", 0.0595, 0.0813, 0.9902], ["H", "4a", 0.1417, 0.414, 0.9877], ["H", "4a", 0.1427, 0.2738, 0.7685], ["H", "4a", 0.1711, 0.1464, 0.3562], ["H", "4a", 0.2301, 0.0392, 0.3337], ["H", "4a", 0.2308, 0.2217, 0.0946], ["H", "4a", 0.2433, 0.1098, 0.5019], ["H", "4a", 0.265, 0.4052, 0.3526], ["H", "4a", 0.298, 0.4608, 0.5167], ["H", "4a", 0.3208, 0.1299, 0.0839], ["H", "4a", 0.3239, 0.258, 0.733], ["H", "4a", 0.3259, 0.4693, 0.8688], ["H", "4a", 0.3456, 0.2661, 0.1198], ["H", "4a", 0.398, 0.1087, 0.728], ["H", "4a", 0.4706, 0.2437, 0.7851], ["H", "4a", 0.4954, 0.4764, 0.6152], ["B", "4a", 0.3991, 0.2061, 0.7063], ["P", "4a", 0.4121, 0.2396, 0.4654], ["N", "4a", 0.026, 0.3035, 0.9092], ["N", "4a", 0.3138, 0.1881, 0.3323], ["N", "4a", 0.4143, 0.3858, 0.4143]]}}, "notes_on_the_results": {"notes": ["DFT reaches this structure both by itself and after a learned potential has taken the relaxation's first steps. No distortion of lower symmetry was looked for, except any that an order of spins or orbitals brings, so the crystal may be unstable against one.", "Its volume ends 7% smaller than in the measured structure from which it began. The calculation leaves out thermal and zero-point expansion.", "The strongest bonds, judged by their lengths, form separate C₆H₂₁BPN₃ groups, and the shortest contact between those is H–H at 2.16 Å. Between atoms other than H it is C–C at 3.52 Å.", "The formation energy is relative to graphite, H₂ molecules, α-rhombohedral B, black P (measured enthalpies usually start from red P or else from white P, which lies higher) and N₂ molecules.", "The relaxed crystal is itself among the listed phases, and the Materials Project or the COD lists a sample in its space group.", "No moments survive from a start with parallel spins.", "The band gap is indirect, from a point near k = (0, 0.67, 0) to Γ. The least direct gap lies at Γ. Here k is in the reciprocal axes of the conventional cell."]}, "run_times": {"relaxation_and_ground_state": ["The learned potential PET-MAD, first guess at the structure, which DFT may not use (64 atoms): 56 s on 4 vCPUs (AMD EPYC).", "r²SCAN+rVV10 single point, 2 runs (64 atoms, 16 k-points, spin-polarised): 13 to 14 s each on 16 vCPUs (AMD EPYC).", "r²SCAN+rVV10 relaxation, 3 runs (64 atoms): from 20 s (80 k-points, 2 steps) to 35 s (16 k-points, 11 steps) on 16 vCPUs (AMD EPYC), summing to 76 s.", "r²SCAN+rVV10 single point with band energies, 2 runs (64 atoms, 24 k-points): 18 s (bands at 24 k-points) and 35 s (bands at 64 k-points) on 16 vCPUs (AMD EPYC).", "Together these used 45 vCPU-minutes."]}}